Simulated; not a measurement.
{"formula": "Ca8GaSn2", "space_group": "C2/m", "property": "relaxed structure and formation energy", "method": {"name": "r²SCAN", "program": "dft", "known_error": "On alloys and other crystals with few anions or none in our tests, it missed measured formation enthalpies by 0.05 eV per atom and volumes by 1.5% on average. Its competing phases and elements may have used any of our builds. Put on one zero, their energies agreed within 0.13 meV per atom in nine of ten, but about one magnetic run in fifty ended in another state."}, "notes": ["A learned potential took the relaxation's first steps, and DFT finished it. No distortion of lower symmetry was looked for, except any that an order of spins or orbitals brings, so the crystal may be unstable against one.", "The values with spin–orbit coupling rest on a further run, with no atom moved and the spins started along c. All the others leave it out.", "The hull is built from a list of measured and predicted phases of these elements, in the same method. Most of those were relaxed by a learned potential and then loosely by DFT, which in a few left the potential's cell as it was.", "The states at the Fermi level are averaged over about 0.1 eV.", "A label such as Ca1 counts that element's sites, in the structure's order.", "The formation energy is relative to fcc Ca, α-Ga and grey Sn.", "Our list of phases has no other structure of this formula, so none was compared.", "r²SCAN puts grey tin, the reference for Sn, about 0.1 eV per atom too far below white tin, the metal (against the real difference in Mehl et al., arXiv:2010.07168). So a metal's formation energy can be about 0.1 eV too high for each Sn atom, as our fit to measured intermetallics also finds, with a wide scatter. That changes its energy above the hull only where elemental Sn is a competing phase."], "caution": "Some of these results are doubtful; see the notes after them.", "structure": {"cell": {"a": 19.304, "b": 5.31, "c": 7.276, "beta": 107.23}, "sites": [["Ca", "4i", 0.094, 0, 0.4352], ["Ca", "4i", 0.1547, 0, 0.9535], ["Ca", "4i", 0.292, 0, 0.7043], ["Ca", "4i", 0.4746, 0, 0.2096], ["Ga", "2a", 0, 0, 0], ["Sn", "4i", 0.3144, 0, 0.2873]], "relaxed_in": "r²SCAN", "before_relaxation": {"source": "a calculated one from the Alexandria database", "space_group": "C2/m", "cell": {"a": 18.852, "b": 5.382, "c": 7.425, "beta": 109.52}, "sites": [["Ca", "4i", 0.0969, 0, 0.4331], ["Ca", "4i", 0.1558, 0, 0.9447], ["Ca", "4i", 0.2988, 0, 0.7158], ["Ca", "4i", 0.4777, 0, 0.2134], ["Ga", "2a", 0, 0, 0], ["Sn", "4i", 0.3162, 0, 0.2994]]}}, "values": {"formation_energy_eV_per_atom": -0.483, "energy_above_hull_meV_per_atom": 52, "cohesive_energy_eV_per_atom": 2.85, "band_gap_eV": 0.0, "states_at_fermi_level_per_eV_per_atom": 0.44, "unenhanced_sommerfeld_coefficient_mJ_per_K2_per_mol_of_atoms": 1.04, "density_g_per_cm3": 2.93, "volume_Å3_per_atom": 32.38, "magnetic_order": "ferromagnetic", "kind_of_order_is_decided_in_this_method": true, "net_moment_μB_per_formula_unit": 1.83, "formation_energy_with_spin_orbit_eV_per_atom": -0.483, "band_gap_with_spin_orbit_eV": 0.0, "states_at_fermi_level_with_spin_orbit_per_eV_per_atom": 0.45, "dimensions_of_bonding": 3, "is_polar": false, "nearest_neighbours_Å": {"Ca–Ga": 3.1, "Ca–Sn": 3.19}, "neighbours": {"Ca1": "1 Ga at 3.15 Å, 2 Sn at 3.48 Å and 8 Ca at 3.58 to 4.01 Å", "Ca2": "1 Ga at 3.10 Å, 3 Sn (1 at 3.31 and 2 at 3.33 Å) and 7 Ca at 3.58 to 4.01 Å", "Ca3": "3 Sn (1 at 3.19 and 2 at 3.37 Å) and 8 Ca at 3.58 to 3.96 Å", "Ca4": "2 Ga at 3.17 Å, 1 Sn at 3.30 Å and 6 Ca (5 at 3.47 to 3.60 and 1 at 4.05 Å)", "Ga": "8 Ca (2 at 3.10, 2 at 3.15 and 4 at 3.17 Å) [cube]", "Sn": "9 Ca at 3.19 to 3.48 Å [1 more Ca at 4.13 Å]"}, "lowest_mixture_of_other_formulas": [{"formula": "Ca2Sn", "space_group": "Pnma", "share_of_atoms": 0.545, "formation_energy_eV_per_atom": -0.766, "structure_is_from": "the Materials Project"}, {"formula": "Ca28Ga11", "space_group": "Imm2", "share_of_atoms": 0.322, "formation_energy_eV_per_atom": -0.362, "structure_is_from": "the Materials Project"}, {"formula": "Ca", "share_of_atoms": 0.132}], "energy_above_that_mixture_meV_per_atom": 52}, "notes_on_the_results": {"notes": ["DFT often gives a metal weak moments that the real one lacks, so this one's may not be real."]}, "run_times": {"relaxation_and_ground_state": ["The learned potential PET-MAD, first guess at the structure, which DFT may not use (11 atoms): 10 s on 4 vCPUs (AMD EPYC).", "r²SCAN single point, 2 runs (11 atoms): 18 s (120 k-points, light settings) and 30 s (36 k-points, spin-polarised) on 4 vCPUs (AMD EPYC).", "r²SCAN single point, 10 runs (11 atoms): from 11 s to 35 s (both of those: 120 k-points, spin-polarised, light settings) on 16 vCPUs (AMD EPYC), summing to 3.0 min.", "r²SCAN relaxation, 2 runs (11 atoms, 135 k-points): 21 s (5 steps) and 34 s (spin-polarised, 6 steps) on 16 vCPUs (AMD EPYC).", "r²SCAN single point with band energies (11 atoms, 240 k-points, bands at 204 k-points, spin-polarised): 40 s on 16 vCPUs (AMD EPYC).", "r²SCAN single point with density of states (11 atoms, 64 k-points, 512-point k-mesh for the density of states, spin-polarised): 23 s on 16 vCPUs (AMD EPYC).", "r²SCAN+SOC single point with density of states (11 atoms, 64 k-points, 512-point k-mesh for the density of states): 93 s on 16 vCPUs (AMD EPYC).", "Together these used 1.8 vCPU-hours."]}}